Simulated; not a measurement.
{"formula": "Y3PdAl3Sn2", "space_group": "P-62m", "property": "plasma frequency and Fermi velocity", "method": {"name": "r²SCAN", "program": "The DFT code and BoltzTraP2 26.3.1", "known_error": "In our tests on 28 metals, its plasma frequencies missed the measured ones by 13% in the median and were mostly too high, most of all in the magnets Fe and FeSn, at 1.7 and 2.6 times the measured."}, "notes": ["BoltzTraP2 interpolated the bands from 231 irreducible k-points. The sums over the Fermi surface are at 300 K, without spin–orbit coupling. The plasma frequency is Drude's, unscreened. All electrons are taken to have one mean free path λ, which isn't calculated. Correlations that make electrons heavier are left out."], "values": {"plasma_frequency_eV": 3.17, "rms_fermi_velocity_1e5_m_per_s": 4.48, "resistivity_times_mean_free_path_1e-16_ohm_m2": 24.3, "lowest_plasma_frequency_eV": 2.69, "highest_plasma_frequency_eV": 3.39, "resistivity_times_mean_free_path_along_best_axis_1e-16_ohm_m2": 21.3, "resistivity_times_mean_free_path_along_worst_axis_1e-16_ohm_m2": 33.5}, "structure": {"cell": {"a": 7.23, "c": 4.371}, "sites": [["Y", "3f", 0.4001, 0, 0], ["Pd", "1a", 0, 0, 0], ["Al", "3g", 0.7782, 0, 0.5], ["Sn", "2d", "1/3", "2/3", 0.5]], "relaxed_in": "r²SCAN", "starting_structure": "a calculated one from the Alexandria database"}, "ground_state": {"method": "r²SCAN", "program": "dft", "energy_above_hull_meV_per_atom": 31, "magnetic_order": "none"}, "notes_on_the_results": {"notes": ["The plasma frequency is 3.39 eV in the ab plane and 2.69 along c, with a root mean square of 3.17. On their own k-mesh, these sums have 0.42 states per eV and atom at the Fermi level.", "The resistivity times λ is 21.3 × 10⁻¹⁶ Ω m² in the ab plane and 33.5 along c, with a harmonic mean of 24.3."]}, "run_times": {"this_property": ["r²SCAN single point with band energies, 2 runs (9 atoms, 324 k-points): 21 s (bands at 48 k-points) and 29 s (bands at 96 k-points) on 4 vCPUs (AMD EPYC).", "r²SCAN single point with band energies, 3 runs (9 atoms, 324 k-points): from 12 s (bands at 231 k-points) to 18 s (bands at 320 k-points) on 16 vCPUs (AMD EPYC), summing to 46 s.", "BoltzTraP2, band interpolation and Boltzmann transport, 3 runs (9 atoms, 5 bands): from 4 s (48 irreducible k-points) to 6 s (231 irreducible k-points) on 4 vCPUs (Intel Xeon), summing to 15 s.", "Together these used 17 vCPU-minutes."]}}